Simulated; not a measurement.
{"material": "amorphous SiO₂/largely crystalline HfO₂ with an oxide layer of 50% Ca and 50% Pb", "family": "dipole layers between amorphous silica and largely crystalline hafnia", "design": {"dopant": "Ca", "codopant": "Pb", "share": 50}, "added_cations_1e14_per_cm2": {"Ca": 3.63, "Pb": 3.63}, "method": "Learned potentials made this structure. NEP89 quenched the two films, and PET-MAD relaxed them, and then, with every mass set to 25 u, melted the middle of the stack at 5000 K, held it at 3200 K for 4.5 ps, cooled it to 1400 K in 9 ps and then to 100 K, and relaxed it. r²SCAN at 500 eV (PAW, Γ point, dipole correction) then relaxed it for up to 12 steps, towards 0.12 eV/Å. Atoms tagged 0 stayed where the potentials put them, and those tagged 2 moved as one body. The undoped stacks' and crystalline oxides' values were calculated beforehand in the DFT code, with the same PAW files. A threshold shift is the vacuum step of a blank, which is the same stack with a layer of HfO₂, less this stack's.", "check_against_measurements": "This method missed its check: for six elements, differences between mean shifts were 0.32 V off, where 0.25 was allowed and predicting no change gives 0.44. That supports a large change's direction, and not its size. The other quantities are unchecked. No measured shift was compared for Ca. No measured shift was compared for Pb.", "limits": "There is no silicon channel, gate metal or fixed charge, and the layer was put at the interface by hand. The potentials have no explicit long-range electrostatics. PET-MAD's energies favour large dipoles more than r²SCAN's do, so it probably exaggerates differences between layers. The slab's free faces can set its gap. The melt's height is fixed by an assumed volume for each oxide, which the added thickness mostly repeats.", "note": "This is one small glass. Its step scatters from glass to glass by 0.6 to 1.2 V, depending on the layer, so only the mean of many is a prediction. A state's shares are as the DFT code divides it among the atoms, and another division would give other shares.", "zero_of_the_shifts": "The blank only adds HfO₂ to HfO₂, which should shift nothing, yet its vacuum step lies 0.26 ± 0.05 V from that of the stack with no layer, for an unknown cause. So the zero of these shifts is unsure by about that much, and those from the blank were mostly more negative than the measured ones.", "threshold_shift_of_all_cells_V": {"mean": -0.841, "standard_error": 0.073, "cells": 128, "mean_from_the_stack_with_no_layer": -0.576}, "r2SCAN": {"vacuum_step_hafnia_less_silica_eV": -1.186, "slab_gap_eV": 4.018, "highest_filled_state_shares": {"Si": 0.03, "O": 0.76, "Hf": 0.0, "Ca": 0.0, "Pb": 0.2}, "lowest_empty_state_shares": {"Si": 0.04, "O": 0.41, "Hf": 0.01, "Ca": 0.01, "Pb": 0.54}, "threshold_shift_V": -0.646, "largest_force_left_eV_per_angstrom": 0.072, "dopants": {"Ca": {"effective_coordination_number": 4.96, "oxygen_bond_angstrom": 2.378, "share_of_its_oxygens_on_Si": 0.74, "share_of_its_oxygens_on_Hf": 0.47}, "Pb": {"effective_coordination_number": 3.11, "oxygen_bond_angstrom": 2.352, "share_of_its_oxygens_on_Si": 0.91, "share_of_its_oxygens_on_Hf": 0.09}}, "Si_O_Si_bridges": 38, "oxygens_on_one_Si": 21, "O_O_bonds": 0}, "structure_from_the_learned_potentials": {"cell_angstrom": [10.5, 10.5, 29.0], "elements": "Si O O O O Si O Si O O O O O O O O Si O O O O Si Si O Si Si Si Si O O O O O O O O O Si O O O Si Si O O O Si O Si Si Si Si O O Si O O O O O O O Si Si O O Si Si O Si O O Hf O O O Hf O O Hf O Hf Hf Hf O O O Hf Hf Hf O O O O O O O O O O O Hf O Hf Hf O O O Hf Hf O Hf O Hf O O O O O Hf Hf O O O O O Hf O O O O Hf Hf O Hf O O O O O O O Hf Hf Ca Pb Pb O Ca Ca O Ca O O O O Pb Pb O O", "tags": "1111100110011010000000000111011101111111110010011001101101101011000000012121111111212112121212121221222211211111112122222122211122122111222212221111111111111111", "positions_angstrom": [[2.618, 10.431, 11.141], [10.248, 6.194, 13.212], [8.731, 9.101, 10.333], [3.91, 4.409, 13.833], [4.049, 0.094, 10.305], [8.188, 0.898, 6.732], [1.486, 5.811, 5.083], [1.872, 2.857, 11.802], [10.105, 5.959, 15.92], [5.612, 6.841, 7.079], [10.018, 4.666, 8.342], [8.354, 3.164, 10.329], [6.013, 4.072, 14.953], [2.063, 1.444, 7.703], [9.662, 9.291, 12.817], [3.98, 1.221, 5.754], [5.26, 0.381, 6.325], [0.76, 6.857, 7.398], [5.217, 0.581, 7.925], [10.128, 4.132, 5.836], [8.543, 2.496, 7.058], [6.962, 6.324, 7.878], [1.515, 7.2, 5.992], [6.756, 0.891, 5.92], [4.861, 9.972, 9.033], [2.364, 4.951, 13.706], [9.622, 2.206, 10.457], [8.684, 9.968, 11.746], [9.312, 0.175, 5.757], [2.388, 1.308, 11.993], [0.769, 9.369, 19.29], [0.917, 6.189, 19.715], [3.102, 7.544, 6.206], [5.246, 6.531, 14.592], [5.173, 1.054, 13.435], [2.466, 6.275, 12.773], [6.254, 9.422, 9.628], [7.472, 4.334, 15.696], [1.522, 10.382, 9.933], [10.228, 1.588, 9.058], [6.522, 5.585, 9.242], [5.383, 5.1, 13.793], [1.259, 4.335, 5.796], [4.125, 8.691, 8.34], [1.471, 5.85, 9.697], [7.865, 5.227, 7.012], [2.407, 1.551, 6.072], [2.54, 9.146, 12.082], [2.424, 6.316, 18.899], [0.943, 5.465, 8.219], [9.067, 4.085, 7.091], [7.737, 9.155, 9.034], [2.584, 9.346, 16.109], [0.387, 9.993, 7.622], [6.391, 10.484, 13.639], [7.119, 10.024, 12.248], [1.448, 0.438, 5.376], [9.193, 0.969, 11.423], [1.577, 3.635, 13.199], [7.754, 7.709, 8.31], [0.455, 2.925, 11.06], [8.077, 10.421, 8.077], [9.323, 6.078, 14.474], [0.956, 5.357, 16.537], [0.643, 8.482, 5.439], [5.111, 9.277, 6.0], [0.287, 9.986, 5.999], [4.492, 8.036, 6.884], [2.027, 2.975, 5.339], [0.948, 0.635, 8.623], [1.867, 4.512, 7.299], [1.65, 6.521, 17.403], [8.506, 9.688, 22.379], [7.588, 2.968, 16.521], [4.626, 9.681, 23.865], [6.111, 9.592, 19.806], [10.32, 0.895, 19.643], [3.602, 9.702, 20.267], [8.687, 4.466, 18.422], [2.406, 9.74, 17.969], [6.058, 7.719, 17.789], [4.842, 7.978, 19.796], [0.672, 0.927, 23.476], [6.706, 7.775, 15.711], [7.391, 0.939, 22.096], [3.218, 4.851, 18.48], [8.644, 7.836, 18.403], [5.923, 0.934, 23.489], [7.405, 6.12, 18.577], [3.263, 6.172, 22.385], [3.227, 7.794, 18.558], [1.817, 9.674, 23.903], [2.029, 5.198, 15.288], [4.626, 6.176, 23.866], [6.046, 4.392, 18.241], [1.818, 6.172, 23.904], [6.331, 0.981, 18.104], [7.071, 6.188, 23.917], [1.821, 2.673, 23.902], [3.527, 2.668, 20.043], [4.676, 4.432, 21.901], [0.674, 7.925, 23.48], [4.672, 0.929, 21.904], [0.673, 4.425, 23.479], [2.397, 2.628, 18.199], [7.257, 5.784, 16.474], [4.629, 2.684, 23.858], [5.739, 9.187, 14.453], [7.501, 2.69, 18.596], [10.025, 7.887, 19.834], [1.173, 0.98, 18.022], [4.934, 0.878, 19.75], [7.485, 0.752, 14.545], [10.159, 4.366, 19.762], [9.919, 0.939, 21.892], [3.664, 2.883, 16.711], [9.923, 7.933, 21.896], [4.676, 7.924, 21.907], [9.876, 9.688, 23.85], [5.922, 4.434, 23.491], [8.509, 6.188, 22.385], [3.448, 6.233, 20.329], [7.394, 7.936, 22.099], [7.072, 2.686, 23.911], [7.068, 9.686, 23.908], [8.87, 9.68, 20.221], [4.817, 4.396, 19.825], [5.987, 6.234, 20.017], [2.145, 0.924, 22.088], [9.877, 6.182, 23.858], [8.826, 2.674, 20.233], [8.507, 2.689, 22.38], [3.262, 9.675, 22.386], [0.823, 2.734, 19.814], [7.612, 9.754, 18.416], [8.813, 6.14, 20.287], [9.92, 4.436, 21.895], [2.149, 7.923, 22.095], [7.393, 4.441, 22.1], [2.145, 4.424, 22.09], [6.051, 2.652, 20.061], [9.879, 2.684, 23.852], [5.924, 7.932, 23.494], [3.261, 2.676, 22.381], [3.459, 8.601, 14.187], [7.993, 5.272, 10.887], [3.518, 5.769, 10.592], [8.274, 7.333, 14.6], [5.508, 1.746, 15.926], [0.658, 7.635, 11.906], [8.845, 0.936, 18.308], [4.25, 4.947, 16.447], [0.849, 4.037, 17.493], [8.484, 4.647, 14.477], [3.696, 0.757, 18.18], [3.165, 3.561, 11.086], [9.374, 10.257, 15.065], [5.274, 2.442, 11.602], [6.01, 4.878, 12.34], [7.728, 9.361, 16.437]]}, "structure_after_r2SCAN": {"cell_angstrom": [10.5, 10.5, 29.0], "elements": "Si O O O O Si O Si O O O O O O O O Si O O O O Si Si O Si Si Si Si O O O O O O O O O Si O O O Si Si O O O Si O Si Si Si Si O O Si O O O O O O O Si Si O O Si Si O Si O O Hf O O O Hf O O Hf O Hf Hf Hf O O O Hf Hf Hf O O O O O O O O O O O Hf O Hf Hf O O O Hf Hf O Hf O Hf O O O O O Hf Hf O O O O O Hf O O O O Hf Hf O Hf O O O O O O O Hf Hf Ca Pb Pb O Ca Ca O Ca O O O O Pb Pb O O", "tags": "1111100110011010000000000111011101111111110010011001101101101011000000012121111111212112121212121221222211211111112122222122211122122111222212221111111111111111", "positions_angstrom": [[2.66, 10.403, 11.114], [10.92, 5.991, 12.973], [8.918, 9.09, 10.157], [4.326, 4.201, 13.594], [4.08, 0.15, 10.278], [8.188, 0.898, 6.732], [1.486, 5.811, 5.083], [2.017, 2.808, 11.726], [10.573, 5.711, 15.605], [5.612, 6.841, 7.079], [10.018, 4.666, 8.342], [8.424, 3.126, 10.386], [6.551, 3.813, 14.502], [2.063, 1.444, 7.703], [10.008, 9.185, 12.601], [3.98, 1.221, 5.754], [5.26, 0.381, 6.325], [0.76, 6.857, 7.398], [5.217, 0.581, 7.925], [10.128, 4.132, 5.836], [8.543, 2.496, 7.058], [6.962, 6.324, 7.878], [1.515, 7.2, 5.992], [6.756, 0.891, 5.92], [4.861, 9.972, 9.033], [2.823, 4.895, 13.516], [9.719, 2.204, 10.488], [8.969, 9.864, 11.602], [9.312, 0.175, 5.757], [2.404, 1.237, 12.004], [1.514, 9.078, 18.908], [1.704, 5.83, 19.566], [3.102, 7.544, 6.206], [5.722, 6.287, 14.314], [5.382, 0.73, 13.194], [3.051, 6.186, 12.556], [6.271, 9.42, 9.621], [8.023, 4.034, 15.228], [1.554, 10.366, 9.911], [10.258, 1.613, 9.054], [6.556, 5.568, 9.232], [5.799, 4.89, 13.473], [1.259, 4.335, 5.796], [4.125, 8.691, 8.34], [1.535, 5.85, 9.672], [7.865, 5.227, 7.012], [2.407, 1.551, 6.072], [2.699, 9.054, 11.945], [3.067, 6.038, 18.572], [0.943, 5.465, 8.219], [9.067, 4.085, 7.091], [7.762, 9.152, 9.015], [3.188, 9.016, 15.778], [0.387, 9.993, 7.622], [6.665, 10.256, 13.426], [7.408, 9.787, 12.07], [1.448, 0.438, 5.376], [9.364, 0.927, 11.427], [1.909, 3.626, 13.121], [7.754, 7.709, 8.31], [0.558, 2.939, 11.062], [8.077, 10.421, 8.077], [9.864, 5.801, 14.114], [1.446, 5.247, 16.288], [0.643, 8.482, 5.439], [5.111, 9.277, 6.0], [0.287, 9.986, 5.999], [4.492, 8.036, 6.884], [2.027, 2.975, 5.339], [0.948, 0.635, 8.623], [1.867, 4.512, 7.299], [1.914, 6.42, 17.304], [9.301, 9.354, 21.896], [8.209, 2.682, 16.055], [5.42, 9.347, 23.382], [6.857, 9.28, 19.377], [11.014, 0.58, 19.188], [4.343, 9.384, 19.72], [9.322, 4.13, 17.989], [3.128, 9.455, 17.612], [6.758, 7.466, 17.394], [5.606, 7.641, 19.293], [1.466, 0.593, 22.993], [7.281, 7.512, 15.294], [8.185, 0.605, 21.613], [3.784, 4.589, 18.052], [9.36, 7.506, 17.936], [6.717, 0.6, 23.007], [8.137, 5.801, 18.111], [4.058, 5.838, 21.902], [3.938, 7.422, 18.083], [2.611, 9.34, 23.42], [2.612, 5.242, 15.112], [5.42, 5.842, 23.384], [6.642, 4.061, 17.734], [2.612, 5.838, 23.421], [7.041, 0.636, 17.649], [7.865, 5.854, 23.434], [2.615, 2.339, 23.42], [4.264, 2.357, 19.567], [5.47, 4.098, 21.419], [1.468, 7.591, 22.998], [5.466, 0.595, 21.421], [1.467, 4.09, 22.996], [3.043, 2.345, 17.792], [7.83, 5.479, 16.03], [5.423, 2.35, 23.376], [6.147, 8.921, 14.243], [8.21, 2.347, 18.11], [10.805, 7.535, 19.332], [1.873, 0.678, 17.6], [5.679, 0.563, 19.266], [7.706, 0.61, 14.309], [10.882, 4.04, 19.279], [10.713, 0.605, 21.409], [4.147, 2.702, 16.23], [10.717, 7.599, 21.414], [5.47, 7.59, 21.424], [10.67, 9.354, 23.367], [6.717, 4.1, 23.009], [9.303, 5.854, 21.902], [4.251, 5.927, 19.868], [8.188, 7.602, 21.616], [7.866, 2.351, 23.429], [7.863, 9.351, 23.426], [9.62, 9.345, 19.734], [5.508, 4.089, 19.344], [6.75, 5.895, 19.548], [2.939, 0.59, 21.605], [10.671, 5.848, 23.375], [9.578, 2.31, 19.734], [9.301, 2.354, 21.898], [4.056, 9.341, 21.903], [1.552, 2.413, 19.399], [8.333, 9.41, 17.968], [9.575, 5.816, 19.791], [10.715, 4.102, 21.413], [2.944, 7.589, 21.612], [8.188, 4.107, 21.618], [2.94, 4.09, 21.607], [6.789, 2.345, 19.581], [10.674, 2.35, 23.369], [6.719, 7.598, 23.011], [4.056, 2.342, 21.898], [3.882, 8.27, 13.833], [8.177, 5.284, 10.765], [3.752, 5.553, 10.32], [8.712, 6.959, 14.083], [5.883, 1.419, 15.682], [0.976, 7.52, 11.592], [9.559, 0.601, 17.798], [4.88, 4.73, 16.097], [1.406, 3.878, 17.201], [9.079, 4.339, 14.038], [4.434, 0.523, 17.662], [3.298, 3.382, 10.889], [9.771, 10.45, 14.731], [5.466, 2.226, 11.437], [6.285, 4.75, 11.971], [8.433, 9.05, 15.963]]}, "run_times": ["melt and quench of 2 cells with the learned potential PET-MAD, 64 runs (160 atoms): 2,418 to 5,605 s each on 4 vCPUs (AMD EPYC, Intel Xeon).", "r²SCAN relaxation, 128 runs (160 atoms): 101 to 1,026 s each on 16 vCPUs (AMD EPYC, Intel Xeon).", "HSE06 single point, 4 runs (160 atoms): 413 to 654 s each on 16 vCPUs (AMD EPYC)."]}